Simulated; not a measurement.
{"formula": "Pu7GeCl12", "space_group": "R-3", "property": "magnetic ordering temperature, exchange couplings and magnons", "method": {"name": "r²SCAN linear response, with a classical Monte Carlo", "program": "The DFT code and UppASD 6.0.2", "known_error": "Our tests had too few crystals with such spins to give its error, but a weak ferromagnet's temperature can be over ten times too high."}, "notes": ["These values belong to the calculated collinear order, which may well not be the real one, and another order would have others.", "The spins are turned slightly, with all the electrons free to relax, and the energy is mapped on E = −Σ J e·e over pairs of unit vectors, so a positive J favours parallel spins.", "The response is on a k-mesh of 162 points, with 212 empty bands and a smearing of 0.1 eV.", "The response leaves out the U with which the crystal was relaxed.", "The Curie–Weiss temperature is much rougher than an ordering temperature, and can have the wrong sign where couplings compete.", "An element's sites are numbered as they come in the structure.", "The remaining notes are on the crystal's structure and ground state.", "The ground state's moments on plutonium are the spins alone, without the orbital moments that spin–orbit coupling brings. The real moments on plutonium, and their order, may be quite different, and in many such metals they vanish.", "r²SCAN+U can choose the wrong magnetic order, or give one to a crystal that really has none."], "caution": "Some of these results are doubtful; see the notes after them.", "values": {"curie_temperature_K": null}, "structure": {"cell": {"a": 14.9, "c": 10.356}, "sites": [["Pu", "3a", 0, 0, 0], ["Pu", "18f", 0.0346, 0.1754, 0.3382], ["Ge", "3b", 0, 0, 0.5], ["Cl", "18f", 0.0267, 0.5739, 0.1581], ["Cl", "18f", 0.0349, 0.1648, 0.8275]], "relaxed_in": "r²SCAN+U (U = 1 eV on Pu)", "starting_structure": "a calculated one from the Alexandria database"}, "ground_state": {"method": "r²SCAN+U", "program": "dft", "energy_above_hull_meV_per_atom": 0, "magnetic_order": "ferromagnetic"}, "notes_on_the_results": {"notes": ["Because of the f moments of Pu, none of the figures below is given as a value.", "An oxide or a halide without a gap is often a false metal, whose couplings can be far from the real crystal's.", "In this calculation it is a metal. Its spins are Pu1 5.78 and Pu2 5.70 μB, with what they induce around them. The moment on Ge (0.18 μB) counts as induced, and not as a spin. Spin–orbit coupling is left out, and the functional describes the f moments of Pu badly, so what follows may be far from the truth.", "The chief couplings in meV, each with the first atom's number of such neighbours: Pu2–Pu2 +9.0 (2 at 4.12 Å), +8.6 (2 at 4.15 Å), +5.2 (1 at 4.37 Å), +3.2 (2 at 5.74 Å), +19.7 (1 at 5.85 Å); Pu1–Pu2 +8.3 (6 at 4.24 Å).", "All of one atom's couplings add up to: Pu1 +52.2, Pu2 +78.3 meV. The model fades them out between 7 and 14 Å, and each sum is of the faded ones, though the chief couplings are given whole.", "In the model this order is stable against every small turn, so no spiral, canting or other order lies lower.", "In a classical Monte Carlo (UppASD) it orders at 183 K, against 293 K in mean field. The Curie–Weiss temperature is +288 K.", "Magnons, by UppASD's linear spin-wave theory without anisotropy: their band is 38 meV wide, and the stiffness D of ħω = Dq² is 74 meV Å², the geometric mean of three principal values that run from 69 to 86. That is an exchange stiffness A of 1.8 pJ/m. The higher magnons would be broadened by the electrons' spin flips.", "The remaining notes are on the crystal's structure and ground state.", "The lowest calculated mixture of competing phases rests on the fitted energy of Pu, with which that metal's compounds can be off by 1 eV for each of its atoms. Alloys and other metal-rich compounds of Pu are left out in r²SCAN+U, and one of them might lower the mixture.", "The crystal comes out as a metal with its U, which suits insulators: a U favours moments, and an order of charges or orbitals that would open a gap can be missed."]}, "run_times": {"this_property": ["r²SCAN single point (20 atoms, 3×3×3 k-mesh, spin-polarised, light settings): 3.1 min on 16 vCPUs (Intel Xeon).", "r²SCAN single point with exchange couplings (20 atoms, 162 k-points, spin-polarised): 56 min on 32 vCPUs (Intel Xeon).", "UppASD, classical Heisenberg Monte Carlo temperature scan with the model's ground state and spin waves (7 spins and 412 couplings per cell, supercells of some thousands of spins): 24 s on 16 vCPUs (AMD EPYC).", "Together these used 31 vCPU-hours."]}}